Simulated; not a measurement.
{"formula": "LaMnIrGe2", "space_group": "I-4m2", "property": "Mössbauer parameters", "of": {"nucleus": "193Ir"}, "method": {"name": "r²SCAN", "program": "dft", "known_error": "These runs use the DFT code's usual PAW data, as the ground state did."}, "notes": ["The hyperfine field rests on the calculated magnetic order, leaves out its orbital and dipolar parts, which can be as large, and isn't given as a value. It has hardly been tested at this nucleus, and may be several times off.", "Spin–orbit coupling is left out, which can move the gradients at and beside Ir. In our tests it moved some heavy elements' by next to nothing, and Bi's in Bi₂Se₃ by over half.", "The gradients are those of the magnetic state, whose order, uneven filling of the orbitals or slight distortion can give a site a gradient or an asymmetry that the structure's symmetry forbids.", "The remaining notes are on the crystal's structure and ground state.", "r²SCAN can give a metal moments that are too large, or that the real one lacks, and can choose the wrong order."], "caution": "The crystal's structure or ground state is in some doubt; see the notes after the results.", "values": {"sites": {"Ir": {"isomer_shift_mm_per_s": -0.39, "quadrupole_splitting_mm_per_s": 0.11, "Vzz_1e21_V_per_m2": 0.69, "asymmetry": 0.12, "Vzz_axis": "at 21° to its shortest bond (to Ge)", "contact_hyperfine_field_T": null}}}, "structure": {"cell": {"a": 4.147, "c": 10.955}, "sites": [["La", "2a", 0, 0, 0], ["Mn", "2c", 0, 0.5, 0.25], ["Ir", "2d", 0, 0.5, 0.75], ["Ge", "4e", 0, 0, 0.3793]], "relaxed_in": "r²SCAN", "starting_structure": "a calculated one from the Alexandria database"}, "ground_state": {"method": "r²SCAN", "program": "dft", "energy_above_hull_meV_per_atom": 0, "magnetic_order": "antiferromagnetic"}, "notes_on_the_results": {"notes": ["The parameters are for atoms at rest. Velocities are for the γ ray of 73 keV. The splitting has the sign of eQVzz, for the ground level's tabulated quadrupole moment Q of +751 mb (Stone, IAEA, INDC(NDS)-0833, 2021).", "At Ir the calculation gives a contact hyperfine field of size 10.2 T.", "By Löwdin's projections in the DFT code, Ir's d orbitals hold 8.11 electrons, and dxy + dx²−y² − (dxz + dyz)/2 − dz² is −0.01, with z along the axis of Vzz. These counts move charge from anions to cations, so they compare only between sites with like neighbours, and to about 0.03 electron. A positive imbalance makes Vzz more positive, but uneven p orbitals, which aren't counted, often outweigh it.", "The isomer shift is against Ir metal, from the density at the nucleus by a straight line that is fitted to the measured shifts of 7 sites. So few sites make the known error itself unsure, and five of them are complex ions, which we calculated in salts of our own choice.", "The remaining notes are on the crystal's structure and ground state.", "In its magnetic order, a distortion shifts atoms by up to 0.01 Å, which is averaged out in the structure that is given."]}, "run_times": {"this_property": ["r²SCAN single point with electric field gradients (10 atoms, 2,160 k-points, spin-polarised): 2.1 min on 16 vCPUs (Intel Xeon).", "r²SCAN single point with electric field gradients on a coarser k-mesh as a check (10 atoms, 972 k-points, spin-polarised): 89 s on 16 vCPUs (Intel Xeon).", "r²SCAN single point (10 atoms, 480 k-points, spin-polarised): 41 s on 16 vCPUs (AMD EPYC).", "Together these used 68 vCPU-minutes."]}}